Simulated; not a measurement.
{"material": "amorphous SiO₂/largely crystalline HfO₂ with an oxide layer of 75% Dy and 25% Sr", "family": "dipole layers between amorphous silica and largely crystalline hafnia", "design": {"dopant": "Dy", "codopant": "Sr", "share": 25}, "added_cations_1e14_per_cm2": {"Dy": 5.44, "Sr": 1.81}, "method": "Learned potentials made this structure. NEP89 quenched the two films, and PET-MAD relaxed them, and then, with every mass set to 25 u, melted the middle of the stack at 5000 K, held it at 3200 K for 4.5 ps, cooled it to 1400 K in 9 ps and then to 100 K, and relaxed it. r²SCAN in our DFT code at 500 eV (PAW, Γ point, dipole correction) then relaxed it for up to 12 steps, towards 0.12 eV/Å. Atoms tagged 0 stayed where the potentials put them, and those tagged 2 moved as one body. The undoped stacks' and crystalline oxides' values were calculated beforehand in our DFT code, with the same PAW files. A threshold shift is the vacuum step of a blank, which is the same stack with a layer of HfO₂, less this stack's. The learned potential is poor for open 4f shells, so it melted Y in place of Dy, and only the DFT relaxation tells the two apart. There Dy is trivalent, with its 4f electrons held in the core, so their levels are left out of the gap.", "check_against_measurements": "This method missed its check: for six elements, differences between mean shifts were 0.32 V off, where 0.25 was allowed and predicting no change gives 0.44. That supports a large change's direction, and not its size. The other quantities are unchecked. Measured with Dy alone, in other stacks: about −0.25 V from a 1 nm cap, of which an unknown share reached the interface (Van Elshocht et al., Journal of Vacuum Science and Technology B 27, 209, 2009). Measured with Sr alone, in other stacks: the most negative of five caps of unknown dose (Kirsch et al., Applied Physics Letters, 2008), whose shifts were 0.25 to 0.6 V in size (Sivasubramani et al., VLSI Symposium 2007).", "limits": "There is no silicon channel, gate metal or fixed charge, and the layer was put at the interface by hand. The potentials have no explicit long-range electrostatics. PET-MAD's energies favour large dipoles more than r²SCAN's do, so it probably exaggerates differences between layers. The slab's free faces can set its gap. The melt's height is fixed by an assumed volume for each oxide, which the added thickness mostly repeats.", "note": "This is one small glass. Its step scatters from glass to glass by 0.6 to 1.2 V, depending on the layer, so only the mean of many is a prediction. A state's shares are as our DFT code divides it among the atoms, and another division would give other shares.", "caution": "Some of these results are doubtful; see the notes after them.", "zero_of_the_shifts": "The blank only adds HfO₂ to HfO₂, which should shift nothing, yet its vacuum step lies 0.26 ± 0.05 V from that of the stack with no layer, for an unknown cause. So the zero of these shifts is unsure by about that much, and those from the blank were mostly more negative than the measured ones.", "threshold_shift_of_all_cells_V": {"mean": -0.654, "standard_error": 0.077, "cells": 128, "mean_from_the_stack_with_no_layer": -0.39}, "r2SCAN": {"vacuum_step_hafnia_less_silica_eV": 0.092, "slab_gap_eV": 3.549, "highest_filled_state_shares": {"O": 0.95, "Si": 0.0, "Hf": 0.04, "Dy": 0.0, "Sr": 0.0}, "lowest_empty_state_shares": {"O": 0.59, "Si": 0.08, "Hf": 0.06, "Dy": 0.23, "Sr": 0.03}, "threshold_shift_V": -1.194, "largest_force_left_eV_per_angstrom": 0.647, "dopants": {"Dy": {"effective_coordination_number": 4.96, "oxygen_bond_angstrom": 2.211, "share_of_its_oxygens_on_Si": 0.5, "share_of_its_oxygens_on_Hf": 0.55}, "Sr": {"effective_coordination_number": 4.98, "oxygen_bond_angstrom": 2.526, "share_of_its_oxygens_on_Si": 0.5, "share_of_its_oxygens_on_Hf": 0.6}}, "Si_O_Si_bridges": 42, "oxygens_on_one_Si": 12, "O_O_bonds": 0}, "structure_from_the_learned_potentials": {"cell_angstrom": [10.5, 10.5, 29.0], "elements": "O Si O Si O O Si Si O Si O Si O O O O Si O O O O Si Si O O O Si O O O O O Si O O O O Si O O O O Si O O Si Si Si O O O Si O O Si O O O O O O Si Si O O O O O Si Si Si Si O O O O O Hf O Hf O Hf O O O O Hf O O O Hf O O O Hf Hf O O O O O Hf O O O Hf O O O O O Hf Hf Hf Hf Hf Hf O O Hf O O O O Hf Hf O Hf O O Hf O Hf O O O O Hf Hf Hf O O O O Dy O Dy O O O Sr O O Dy Sr O O O O Dy Dy Dy O", "tags": "1100011110000011101010000110011010101000100101000000110010011111111111001212111211112212122112111112212212221221121221222122121222221111221212111111111111111111111", "positions_angstrom": [[0.046, 10.224, 14.382], [7.236, 2.724, 11.236], [5.775, 4.204, 5.527], [0.482, 7.724, 6.17], [7.397, 4.171, 7.537], [3.05, 3.535, 9.805], [6.687, 10.344, 11.596], [2.321, 6.248, 12.162], [6.784, 3.96, 12.195], [7.151, 4.893, 6.09], [1.87, 5.605, 8.405], [2.647, 4.184, 8.416], [4.549, 8.046, 6.428], [10.038, 4.964, 7.401], [6.975, 2.759, 9.646], [7.405, 7.721, 9.787], [5.882, 7.089, 9.822], [0.224, 9.252, 5.626], [4.689, 8.164, 10.061], [6.677, 8.81, 7.541], [6.384, 1.476, 11.864], [1.114, 0.074, 6.078], [10.056, 5.0, 5.77], [2.691, 8.866, 8.331], [0.391, 0.531, 7.446], [2.896, 4.743, 11.995], [2.458, 3.326, 11.273], [0.072, 7.45, 7.746], [1.223, 1.496, 5.297], [10.194, 6.111, 9.95], [0.338, 1.126, 12.387], [8.544, 4.627, 5.266], [3.118, 8.58, 9.91], [0.797, 4.043, 5.29], [3.084, 2.105, 12.036], [3.434, 2.932, 5.581], [6.926, 10.181, 9.967], [5.918, 7.465, 7.059], [4.088, 4.281, 7.68], [10.306, 6.548, 5.288], [0.692, 5.941, 12.419], [8.363, 1.619, 7.631], [0.286, 5.98, 8.426], [0.83, 3.217, 11.016], [2.669, 10.062, 6.132], [6.905, 5.591, 12.209], [9.507, 0.617, 8.254], [7.537, 9.067, 8.886], [5.611, 6.534, 8.351], [2.092, 7.518, 6.118], [8.942, 9.605, 8.358], [4.738, 3.371, 6.484], [8.818, 2.614, 11.534], [9.989, 1.138, 9.766], [7.131, 2.637, 8.021], [1.788, 3.089, 7.543], [8.498, 6.018, 12.033], [5.706, 2.26, 7.254], [6.842, 6.506, 6.122], [3.122, 6.814, 13.443], [5.386, 9.722, 12.316], [10.248, 2.014, 11.111], [2.76, 2.862, 15.499], [5.958, 5.971, 10.942], [4.241, 2.753, 14.765], [2.368, 7.36, 10.91], [7.938, 9.943, 12.491], [2.668, 9.908, 10.642], [0.29, 1.323, 14.138], [9.953, 6.571, 11.496], [1.808, 2.898, 5.906], [3.081, 8.616, 6.766], [8.982, 0.101, 20.038], [1.981, 8.977, 23.73], [7.359, 2.93, 17.982], [5.481, 8.975, 23.726], [7.367, 8.096, 17.455], [0.184, 6.778, 19.563], [0.297, 5.436, 18.034], [3.732, 2.578, 23.292], [8.963, 2.61, 19.839], [3.816, 1.194, 19.596], [5.273, 2.52, 19.389], [7.42, 0.204, 17.926], [3.734, 4.047, 21.901], [7.233, 4.046, 21.91], [7.308, 6.315, 16.214], [1.99, 6.534, 23.675], [2.304, 4.404, 15.19], [0.231, 4.05, 21.914], [7.231, 2.573, 23.297], [0.209, 0.147, 18.065], [0.155, 2.952, 18.009], [8.981, 6.533, 23.682], [3.668, 6.744, 19.476], [0.214, 1.543, 19.554], [1.972, 7.906, 19.837], [7.285, 5.627, 18.188], [1.935, 5.384, 20.058], [1.985, 3.726, 23.722], [7.235, 1.321, 21.711], [5.19, 8.925, 17.254], [3.74, 6.575, 21.716], [0.224, 1.324, 21.716], [6.003, 4.63, 15.987], [5.484, 5.164, 22.198], [0.229, 9.296, 21.916], [7.234, 6.574, 21.72], [2.104, 2.574, 19.683], [3.73, 9.295, 21.91], [8.979, 3.725, 23.73], [9.012, 4.148, 18.393], [1.88, 4.085, 18.387], [3.733, 7.826, 23.303], [1.904, 9.307, 18.396], [0.231, 7.829, 23.31], [8.981, 5.166, 22.206], [8.856, 7.952, 19.76], [5.483, 1.282, 23.662], [7.232, 7.826, 23.306], [3.73, 1.32, 21.71], [5.532, 0.164, 20.133], [7.234, 9.293, 21.912], [5.483, 6.531, 23.676], [8.976, 9.424, 18.362], [0.23, 2.578, 23.3], [5.236, 9.889, 15.459], [5.482, 10.409, 22.193], [0.233, 6.576, 21.724], [8.979, 8.977, 23.734], [1.98, 10.413, 22.199], [5.479, 3.723, 23.723], [7.074, 6.957, 19.646], [1.951, 0.068, 20.04], [5.345, 7.227, 15.86], [9.069, 5.399, 20.052], [1.98, 1.286, 23.667], [8.98, 10.413, 22.2], [7.183, 1.46, 19.49], [1.984, 5.166, 22.2], [3.566, 5.276, 18.063], [8.978, 1.282, 23.673], [2.902, 2.743, 17.096], [5.449, 5.52, 20.063], [4.728, 8.38, 13.973], [3.74, 10.418, 18.025], [1.418, 9.581, 12.275], [0.18, 8.174, 17.993], [10.107, 8.131, 11.962], [8.657, 4.645, 16.337], [7.53, 2.57, 15.663], [3.362, 7.99, 17.66], [5.387, 7.955, 19.233], [4.401, 5.162, 14.707], [10.454, 5.04, 14.957], [9.72, 2.415, 14.542], [1.795, 1.762, 14.699], [6.173, 6.206, 13.5], [8.718, 7.051, 14.983], [9.023, 8.787, 13.82], [4.221, 0.974, 13.378], [5.509, 4.237, 18.183], [3.0, 9.724, 13.612]]}, "structure_after_r2SCAN": {"cell_angstrom": [10.5, 10.5, 29.0], "elements": "O Si O Si O O Si Si O Si O Si O O O O Si O O O O Si Si O O O Si O O O O O Si O O O O Si O O O O Si O O Si Si Si O O O Si O O Si O O O O O O Si Si O O O O O Si Si Si Si O O O O O Hf O Hf O Hf O O O O Hf O O O Hf O O O Hf Hf O O O O O Hf O O O Hf O O O O O Hf Hf Hf Hf Hf Hf O O Hf O O O O Hf Hf O Hf O O Hf O Hf O O O O Hf Hf Hf O O O O Dy O Dy O O O Sr O O Dy Sr O O O O Dy Dy Dy O", "tags": "1100011110000011101010000110011010101000100101000000110010011111111111001212111211112212122112111112212212221221121221222122121222221111221212111111111111111111111", "positions_angstrom": [[-0.152, 9.943, 14.201], [7.167, 2.746, 11.223], [5.775, 4.204, 5.527], [0.482, 7.724, 6.17], [7.397, 4.171, 7.537], [3.001, 3.457, 9.773], [6.667, 10.375, 11.479], [2.188, 6.191, 12.113], [6.692, 3.965, 12.207], [7.151, 4.893, 6.09], [1.87, 5.605, 8.405], [2.647, 4.184, 8.416], [4.549, 8.046, 6.428], [10.038, 4.964, 7.401], [6.934, 2.791, 9.632], [7.334, 7.757, 9.833], [5.818, 7.098, 9.827], [0.224, 9.252, 5.626], [4.597, 8.124, 10.053], [6.677, 8.81, 7.541], [6.321, 1.488, 11.833], [1.114, 0.074, 6.078], [10.056, 5.0, 5.77], [2.691, 8.866, 8.331], [0.391, 0.531, 7.446], [2.768, 4.718, 11.89], [2.351, 3.289, 11.227], [0.072, 7.45, 7.746], [1.223, 1.496, 5.297], [10.15, 6.045, 9.896], [0.212, 1.051, 12.346], [8.544, 4.627, 5.266], [3.039, 8.571, 9.916], [0.797, 4.043, 5.29], [2.896, 2.045, 11.996], [3.434, 2.932, 5.581], [6.905, 10.254, 9.851], [5.918, 7.465, 7.059], [4.088, 4.281, 7.68], [10.306, 6.548, 5.288], [0.573, 5.873, 12.368], [8.363, 1.619, 7.631], [0.286, 5.98, 8.426], [0.719, 3.202, 10.98], [2.669, 10.062, 6.132], [6.856, 5.595, 12.163], [9.507, 0.617, 8.254], [7.537, 9.067, 8.886], [5.611, 6.534, 8.351], [2.092, 7.518, 6.118], [8.942, 9.605, 8.358], [4.738, 3.371, 6.484], [8.744, 2.624, 11.518], [9.94, 1.119, 9.759], [7.131, 2.637, 8.021], [1.788, 3.089, 7.543], [8.448, 5.808, 11.843], [5.706, 2.26, 7.254], [6.842, 6.506, 6.122], [2.886, 6.744, 13.452], [5.359, 9.674, 12.071], [10.163, 1.984, 11.11], [2.592, 2.444, 15.433], [5.85, 5.974, 10.948], [4.012, 2.27, 14.711], [2.264, 7.341, 10.894], [7.933, 9.974, 12.33], [2.556, 9.893, 10.62], [0.005, 1.07, 14.094], [9.862, 6.472, 11.426], [1.808, 2.898, 5.906], [3.081, 8.616, 6.766], [8.461, -0.151, 19.371], [1.474, 8.685, 23.052], [6.813, 2.489, 17.258], [4.974, 8.683, 23.048], [7.238, 7.662, 16.962], [-0.265, 6.471, 18.913], [-0.221, 5.127, 17.34], [3.225, 2.286, 22.614], [8.437, 2.33, 19.145], [3.255, 1.074, 18.904], [4.876, 2.275, 19.047], [6.673, -0.384, 17.429], [3.227, 3.755, 21.224], [6.727, 3.754, 21.232], [6.95, 6.09, 15.608], [1.483, 6.242, 22.997], [1.855, 3.927, 15.417], [-0.276, 3.758, 21.236], [6.724, 2.281, 22.619], [-0.296, -0.15, 17.418], [-0.289, 2.655, 17.353], [8.474, 6.241, 23.004], [3.269, 6.572, 18.883], [-0.302, 1.258, 18.903], [1.513, 7.657, 19.216], [6.814, 5.227, 17.576], [1.432, 5.138, 19.368], [1.478, 3.434, 23.044], [6.729, 1.029, 21.033], [4.943, 9.041, 16.887], [3.233, 6.284, 21.038], [-0.283, 1.032, 21.038], [5.312, 4.643, 15.461], [4.977, 4.873, 21.52], [-0.278, 9.004, 21.239], [6.728, 6.282, 21.042], [1.492, 2.359, 19.184], [3.223, 9.003, 21.232], [8.473, 3.433, 23.052], [8.487, 3.796, 17.712], [1.387, 3.809, 17.793], [3.226, 7.535, 22.625], [1.446, 9.015, 17.743], [-0.276, 7.537, 22.632], [8.475, 4.874, 21.528], [8.479, 7.682, 19.256], [4.976, 0.99, 22.984], [6.725, 7.534, 22.628], [3.224, 1.029, 21.033], [4.943, -0.154, 19.403], [6.727, 9.001, 21.234], [4.976, 6.239, 22.998], [8.548, 9.062, 17.798], [-0.277, 2.286, 22.622], [5.118, 9.863, 14.995], [4.976, 10.117, 21.515], [-0.273, 6.284, 21.047], [8.473, 8.685, 23.056], [1.473, 10.121, 21.521], [4.972, 3.432, 23.045], [6.716, 6.618, 18.985], [1.487, -0.177, 19.341], [5.055, 7.318, 15.59], [8.572, 5.106, 19.359], [1.473, 0.994, 22.989], [8.473, 10.121, 21.522], [6.639, 1.11, 18.872], [1.478, 4.874, 21.522], [3.157, 5.074, 17.49], [8.471, 0.991, 22.995], [2.878, 2.362, 17.055], [4.974, 5.26, 19.415], [4.661, 8.243, 13.61], [3.261, 10.186, 17.351], [1.192, 9.48, 12.178], [-0.258, 7.868, 17.378], [9.916, 8.034, 11.839], [8.053, 4.32, 15.653], [6.784, 2.512, 14.838], [2.913, 7.702, 17.044], [5.026, 7.68, 18.584], [3.458, 5.743, 15.468], [10.083, 4.644, 14.655], [9.336, 2.068, 14.42], [1.483, 1.431, 14.738], [6.393, 6.466, 13.418], [8.612, 6.742, 14.681], [8.775, 8.579, 13.681], [4.059, 0.746, 13.183], [5.065, 3.862, 17.668], [2.852, 9.508, 13.409]]}, "notes_on_the_results": {"known_limit": "Where our DFT code holds a lanthanide's 4f shell in the core, it uses pslibrary's PAW files with an added f projector. That projector was set by agreement with VASP, so a repeat in VASP isn't wholly independent. "}, "run_times": ["melt and quench of 2 cells with the learned potential PET-MAD, 64 runs (163 atoms): 3,008 to 5,317 s each on 4 vCPUs (AMD EPYC, Intel Xeon).", "r²SCAN relaxation in our DFT code, 128 runs (163 atoms): 132 to 800 s each on 16 vCPUs (AMD EPYC, Intel Xeon).", "HSE06 single point in our DFT code, 4 runs (163 atoms): 485 to 1,202 s each on 16 vCPUs (AMD EPYC, Intel Xeon)."]}